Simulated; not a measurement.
{"material": "Pm-3m Sc₃InN(100) on Fm-3m YSe(100)", "family": "joints between two conductors", "design": {"substrate": "YSe", "film": "Sc3InN", "fit": 1}, "method": "One abrupt interface between two stoichiometric slabs in vacuum, at 0 K, with the film strained to the substrate. Indices are on the axes of each space group's standard setting. Each crystal was relaxed beforehand in r²SCAN+rVV10 in VASP. The learned potential PET-MAD ranked its faces and endings, and with D3 chose the arrangement, and but for magnetic metals and some other magnets set the film's thinning and inner displacements and each slab's far face, which DFT holds as they are. r²SCAN+rVV10 in our DFT code (PAW, 480 eV, dipole correction) relaxed up to 6 Å on each side of the interface, and the same atoms of each slab alone, for up to three pairs of endings. The values are those of the pair with the highest work of separation less the cost of its two cuts, which is the potential's less what the bare slabs gain in DFT.", "check_against_measurements": {"summary": "The works were compared with published values for 30 pairs. The 6 pairs of solid elements, whose values rest on estimated surface energies, were 0.27 J/m² off (root mean square), but the 24 of a metal on a carbide, nitride or boride, mostly measured as liquid drops and then raised by 28% (the median by which the solid metals' calculated surface energies exceed their liquids' measured surface tensions), were 1.3 J/m² too high on average, and their differences hardly beat predicting none (1.15 against 1.26 J/m²). The work functions of 41 faces, nearly all of elements, were 0.31 eV off, and 0.11 eV too low on average. Works between other compounds, and the distance, are unchecked. About a fifth of the library was added after this comparison: most of its magnets, ordered alloys and semimetals, every crystal of over 24 atoms, and those with Pr, Nd or a noble gas.", "properties": {"work of separation": {"bar": "missed, with an error in a change of 1.18 J/m², against a bar of 0.45 and 1.44 for predicting no change", "least_change_taken_as_resolved": "1.45 J/m²"}, "contact potential": {"bar": "missed, with an error in a change of 0.41 eV, against a bar of 0.30 and 0.82 for predicting no change", "least_change_taken_as_resolved": "0.45 eV"}}}, "warnings": ["Nothing tests how far the two crystals would react in time, or whether this interface could be grown. Other faces, endings or oxygen contents can give very different values."], "substrate": {"formula": "YSe", "space_group": "Fm-3m", "lattice_lengths_A": [5.742, 5.742, 5.742], "face": "(100)", "cells_in_the_ending": 1, "outer_planes_before_relaxing": "YSe, YSe at 2.9 Å", "on_the_relaxed_bare_face": "each element's outermost atom lies at a depth of 0.0 Å for Se and 0.5 Å for Y", "bare_work_function_eV": 2.72}, "film": {"formula": "Sc3InN", "space_group": "Pm-3m", "lattice_lengths_A": [4.453, 4.453, 4.453], "face": "(100)", "cells_in_the_ending": 1, "outer_planes_before_relaxing": "Sc₂N, ScIn at 2.2 Å", "on_the_relaxed_bare_face": "each element's outermost atom lies at a depth of 0.0 Å for Sc, 0.1 Å for N and 2.2 Å for In", "note": "The lattice lengths are the unstrained crystal's, and the bare levels the strained film's.", "bare_work_function_eV": 3.4}, "fit": "4 cells of Sc₃InN(100) on 5 of YSe(100), with [001] along [01-3], in 82.4 Å² and 110 atoms; the film is strained by +1.9% and +1.9% in the plane and −1.1% along its normal", "values": {"work_of_separation_J_per_m2": 1.14, "shortest_distance_across_A": 2.76, "contact_potential_eV": 0.69}, "standard_errors": {}, "definitions": {"work_of_separation_J_per_m2": "The energy to part the interface into two relaxed slabs, with the film still strained.", "shortest_distance_across_A": "The shortest distance between an atom of the substrate and one of the film.", "contact_potential_eV": "The film's work function less the substrate's, on the bare faces that join."}, "search": ["the learned potential PET-MAD, with D3's dispersion, relaxed 32 placings of 2 pairs of endings, and has a work of separation of 1.19 J/m² for this one", "YSe ends, before relaxing and in one cell of its face, in YSe, YSe at 2.9 Å", "Sc₃InN ends, before relaxing and in one cell of its face, in Sc₂N, ScIn at 2.2 Å"], "other_endings": ["in the same DFT with Sc₃InN ending in ScIn, Sc₂N at 2.2 Å, which ranks 0.12 J/m² behind: contact potential +0.87 eV and work of separation 1.02 J/m², with a bare work function of 3.58 eV for Sc₃InN and Sc–Se nearest across (its joined cell's furthest atom, of In, moved 0.30 Å)"], "bonding": "shortest distance across 2.76 Å (Sc–Se, the film's atom first); contacts within 1.17 times their covalent radii and 0.7 Å of both atoms' shortest: Sc–Se 9.7 per nm² at 2.76–2.89 Å, N–Y 4.9 per nm² at 2.89–2.93 Å, Sc–Y 4.9 per nm² at 3.13 Å", "structure": {"cell_A": [[4.06, 8.12, 0.0], [-8.12, 4.06, 0.0], [0.0, 0.0, 38.4]], "symbols": "Y Se Y Se Y Se Y Se Y Se Y Se Y Se Y Se Y Se Y Se Y Se Y Se Y Se Y Se Y Se Y Se Y Se Y Se Y Se Y Se Y Se Y Se Y Se Y Se Y Se Sc In Sc Sc N Sc In Sc Sc N Sc In Sc Sc N Sc In Sc Sc N Sc In Sc Sc N Sc In Sc Sc N Sc In Sc Sc N Sc In Sc Sc N Sc In Sc Sc N Sc In Sc Sc N Sc In Sc Sc N Sc In Sc Sc N", "substrate_atoms": 50, "positions_from_the_learned_potential_A": [[-4.06, 4.06, 6.98], [-2.03, 6.09, 6.58], [-2.03, 6.08, 9.56], [-4.06, 4.06, 9.7], [-4.06, 4.06, 12.49], [-2.03, 6.09, 12.49], [-2.01, 6.07, 15.36], [-4.09, 4.06, 15.39], [-4.49, 3.87, 18.33], [-1.85, 5.84, 18.15], [-4.06, 8.12, 6.98], [-2.03, 10.15, 6.58], [-2.03, 10.14, 9.56], [-4.06, 8.12, 9.7], [-4.06, 8.12, 12.49], [-2.03, 10.15, 12.49], [-2.05, 10.14, 15.35], [-4.04, 8.09, 15.38], [-3.88, 7.7, 18.3], [-2.3, 9.98, 18.15], [-4.06, 12.18, 6.98], [-6.09, 6.09, 6.58], [-6.09, 6.08, 9.56], [-4.06, 12.18, 9.7], [0.0, 0.0, 12.49], [-6.09, 6.09, 12.49], [-6.09, 6.09, 15.44], [-0.0, 0.03, 15.38], [-0.18, 0.43, 18.31], [-6.09, 6.1, 19.32], [-0.0, 4.06, 6.98], [2.03, 6.09, 6.58], [2.03, 6.08, 9.56], [-0.0, 4.06, 9.7], [-0.0, 4.06, 12.49], [2.03, 6.09, 12.49], [2.06, 6.1, 15.37], [0.03, 4.07, 15.38], [0.42, 4.25, 18.29], [2.3, 6.27, 18.16], [-0.0, 8.12, 6.98], [-2.03, 2.03, 6.58], [-2.03, 2.02, 9.56], [-0.0, 8.12, 9.7], [0.0, 8.12, 12.49], [-2.03, 2.03, 12.49], [-2.03, 2.06, 15.36], [0.01, 8.12, 15.28], [0.01, 8.13, 18.08], [-2.2, 2.31, 18.16], [-3.05, 7.12, 31.82], [-6.09, 6.11, 31.72], [-5.07, 8.13, 29.68], [-4.06, 5.09, 29.68], [-3.05, 7.12, 29.68], [-3.04, 7.12, 27.49], [-6.09, 6.11, 27.45], [-5.08, 8.14, 25.3], [-4.06, 5.09, 25.3], [-3.05, 7.12, 25.3], [-2.97, 7.21, 23.11], [-6.09, 6.11, 23.22], [-5.2, 8.16, 21.1], [-4.03, 5.21, 21.11], [-3.16, 7.27, 20.92], [-5.08, 3.06, 31.82], [-4.06, 10.17, 31.72], [-7.1, 4.07, 29.68], [-2.03, 9.15, 29.68], [-5.08, 3.06, 29.68], [-5.07, 3.06, 27.49], [-4.06, 10.17, 27.45], [-7.11, 4.08, 25.3], [-2.03, 9.15, 25.3], [-5.08, 3.06, 25.3], [-4.99, 2.99, 23.11], [-4.06, 10.17, 23.1], [-6.99, 4.06, 21.11], [-2.0, 9.23, 20.75], [-4.93, 3.17, 20.92], [1.01, 5.09, 31.82], [-2.03, 4.08, 31.72], [-1.01, 6.1, 29.68], [-0.0, 3.06, 29.68], [1.01, 5.09, 29.68], [1.01, 5.09, 27.49], [-2.03, 4.08, 27.45], [-1.02, 6.11, 25.3], [-0.0, 3.06, 25.3], [1.01, 5.09, 25.3], [0.93, 5.16, 23.11], [-2.03, 4.08, 23.1], [-1.08, 6.15, 20.76], [-0.04, 2.94, 21.09], [0.86, 4.97, 20.92], [-1.02, 1.03, 31.82], [-0.0, 8.14, 31.72], [-3.04, 2.04, 29.68], [2.03, 7.12, 29.68], [-1.02, 1.03, 29.68], [-1.02, 1.03, 27.49], [-0.0, 8.14, 27.45], [-3.05, 2.05, 25.3], [2.03, 7.12, 25.3], [-1.02, 1.03, 25.3], [-1.08, 0.96, 23.12], [0.0, 8.13, 23.06], [-2.98, 1.99, 20.76], [2.0, 7.04, 20.76], [-0.9, 0.87, 20.92]], "relaxed_positions_A": [[-4.06, 4.06, 6.98], [-2.03, 6.09, 6.58], [-2.03, 6.08, 9.56], [-4.06, 4.06, 9.7], [-4.06, 4.06, 12.49], [-2.03, 6.09, 12.49], [-2.04, 6.06, 15.42], [-4.08, 4.05, 15.36], [-4.34, 3.94, 18.27], [-1.91, 5.92, 18.23], [-4.06, 8.12, 6.98], [-2.03, 10.15, 6.58], [-2.03, 10.14, 9.56], [-4.06, 8.12, 9.7], [-4.06, 8.12, 12.49], [-2.03, 10.15, 12.49], [-2.06, 10.16, 15.42], [-4.05, 8.1, 15.36], [-3.94, 7.84, 18.25], [-2.2, 10.03, 18.23], [-4.06, 12.18, 6.98], [-6.09, 6.09, 6.58], [-6.09, 6.08, 9.56], [-4.06, 12.18, 9.7], [0.0, 0.0, 12.49], [-6.09, 6.09, 12.49], [-6.09, 6.09, 15.54], [-0.01, 0.02, 15.36], [-0.11, 0.28, 18.25], [-6.09, 6.1, 19.24], [-0.0, 4.06, 6.98], [2.03, 6.09, 6.58], [2.03, 6.08, 9.56], [-0.0, 4.06, 9.7], [0.0, 4.06, 12.49], [2.03, 6.09, 12.49], [2.07, 6.08, 15.43], [0.02, 4.07, 15.36], [0.28, 4.18, 18.24], [2.21, 6.21, 18.24], [-0.0, 8.12, 6.98], [-2.03, 2.03, 6.58], [-2.03, 2.02, 9.56], [-0.0, 8.12, 9.7], [0.0, 8.12, 12.49], [-2.03, 2.03, 12.49], [-2.01, 2.07, 15.43], [0.0, 8.12, 15.3], [0.01, 8.13, 18.08], [-2.14, 2.21, 18.23], [-3.05, 7.12, 31.91], [-6.09, 6.11, 31.81], [-5.07, 8.14, 29.77], [-4.06, 5.09, 29.77], [-3.05, 7.12, 29.77], [-3.04, 7.12, 27.58], [-6.09, 6.11, 27.54], [-5.07, 8.14, 25.39], [-4.06, 5.09, 25.39], [-3.04, 7.12, 25.39], [-2.99, 7.17, 23.18], [-6.09, 6.11, 23.29], [-5.2, 8.13, 21.11], [-4.07, 5.22, 21.11], [-3.16, 7.27, 20.99], [-5.08, 3.06, 31.91], [-4.06, 10.17, 31.81], [-7.1, 4.08, 29.77], [-2.03, 9.15, 29.77], [-5.08, 3.06, 29.77], [-5.07, 3.06, 27.58], [-4.06, 10.17, 27.54], [-7.1, 4.08, 25.39], [-2.03, 9.15, 25.39], [-5.08, 3.06, 25.39], [-5.03, 3.01, 23.18], [-4.06, 10.17, 23.18], [-6.98, 4.09, 21.11], [-2.03, 9.21, 20.86], [-4.93, 3.17, 20.99], [1.01, 5.09, 31.91], [-2.03, 4.08, 31.81], [-1.01, 6.11, 29.77], [-0.0, 3.06, 29.77], [1.01, 5.09, 29.77], [1.02, 5.09, 27.58], [-2.03, 4.08, 27.54], [-1.01, 6.11, 25.39], [-0.0, 3.06, 25.39], [1.01, 5.09, 25.39], [0.97, 5.14, 23.19], [-2.03, 4.08, 23.18], [-1.07, 6.11, 20.86], [0.01, 2.94, 21.11], [0.87, 4.98, 21.0], [-1.02, 1.03, 31.91], [-0.0, 8.14, 31.81], [-3.04, 2.05, 29.77], [2.03, 7.12, 29.77], [-1.02, 1.03, 29.77], [-1.01, 1.03, 27.58], [0.0, 8.14, 27.54], [-3.04, 2.05, 25.39], [2.03, 7.12, 25.39], [-1.02, 1.03, 25.39], [-1.07, 0.99, 23.19], [-0.0, 8.14, 23.14], [-2.99, 2.04, 20.87], [2.03, 7.06, 20.87], [-0.91, 0.89, 21.0]], "largest_force_eV_per_A": 0.034}, "run_times": ["structure search with the learned potential PET-MAD and D3 (110 atoms): 115 s on 16 vCPUs (AMD EPYC).", "r²SCAN+rVV10 relaxation of a slab in our DFT code, 5 runs (50 to 110 atoms): 46 to 388 s each on 16 vCPUs (Intel Xeon).", "r²SCAN+rVV10 single point of a slab in our DFT code, 5 runs (50 to 110 atoms): 50 to 433 s each on 16 vCPUs (Intel Xeon)."]}